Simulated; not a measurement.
{"formula": "ZnSnSbAs", "space_group": "Cc", "property": "piezoelectric response", "method": {"name": "r²SCAN+rVV10, from the Berry phases and stresses of strained cells, the Born charges and the vibrations at Γ, at 0 K, with the response to a field in r²SCAN", "program": "dft", "known_error": "In our tests of r²SCAN on three crystals like wurtzite, d₃₃ was 2 to 20% from the measured one, and a soft crystal's coefficients, or those whose electrons' and atoms' parts largely cancel, can be much further off."}, "notes": ["The coefficients are the independent ones of one domain, in Voigt's notation, with x along a and y in the plane of a and b. e is for a held strain, and d for a free crystal.", "The values leave out spin–orbit coupling.", "The remaining notes are on the crystal's structure and ground state.", "The ground state's two gaps alone don't show whether spin–orbit coupling has inverted the bands.", "With spin–orbit coupling a gap in r²SCAN+rVV10 is usually too narrow, unless the bands are inverted, so it needn't be nearer the real one than the gap without."], "caution": "Some of these results are doubtful; see the notes after them.", "structure": {"cell": {"a": 8.575, "b": 8.574, "c": 7.418, "beta": 125.18}, "sites": [["Zn", "4a", 0, 0.1393, 0], ["Sn", "4a", 0.025, 0.3851, 0.5], ["Sb", "4a", 0.1249, 0.1114, 0.7507], ["As", "4a", 0.1498, 0.3632, 0.2494]], "relaxed_in": "r²SCAN+rVV10", "starting_structure": "a calculated one from the Open Quantum Materials Database"}, "values": {"largest_longitudinal_e_C_per_m2": null, "largest_longitudinal_d_pC_per_N": null, "largest_shear_d_pC_per_N": null, "size_of_hydrostatic_d_pC_per_N": null, "largest_longitudinal_g_mV_m_per_N": null, "largest_thickness_coupling_k2_percent": null, "largest_shear_thickness_coupling_k2_percent": null, "largest_clamped_film_e31f_C_per_m2": null, "largest_harvesting_figure_GPa": null, "e_C_per_m2": null, "d_pC_per_N": null}, "ground_state": {"method": "r²SCAN+rVV10", "program": "dft", "energy_above_hull_meV_per_atom": 12, "magnetic_order": "none"}, "notes_on_the_results": {"notes": ["The numbers that follow are only as calculated, and are too unsure to count as results. In r²SCAN+rVV10 the least direct gap is only 0.18 eV, which is too small for us to rely on the response to a field.", "Piezoelectric stress coefficients, with x along a and y in the plane of a and b: e₁₁ = −0.06, e₁₂ = −0.01, e₁₃ = −0.01, e₁₅ = 0.10, e₂₄ = −0.09, e₂₆ = 0.01, e₃₁ = 0.10, e₃₂ = −0.07, e₃₃ = 0.01 and e₃₅ = −0.02 C/m².", "Elastic constants, with the atoms free and no field: C₁₁ = 104, C₁₂ = 23.4, C₁₃ = 43.1, C₂₂ = 104, C₂₃ = 43.2, C₃₃ = 84.9, C₄₄ = 40.6, C₅₅ = 40.7, C₆₆ = 20.3, C₁₅ = 0.1, C₂₅ = −0.2, C₃₅ = −0.2 and C₄₆ = −0.5 GPa.", "The longitudinal e is largest in size along (x, y, z) = (−0.84, 0.00, 0.54), at +0.17 C/m². Of that, +0.78 comes from the electrons with the atoms held, and −0.61 from the atoms' shifts, to which the vibration at 223 cm⁻¹ (63% As and 36% Sn, by kinetic energy) gives −0.33.", "A plate's most nearly longitudinal thickness vibration has a coupling k² of up to 0.1%, with the plate's normal along (x, y, z) = (−0.85, 0.00, 0.52). Along it, the static permittivity with the cell held is 19.8, and the stiffness against stretching is 111 GPa. A shear thickness vibration's k² is up to 0.2%, with the normal along (x, y, z) = (−0.51, −0.51, 0.70). Its motion is along (x, y, z) = (−0.70, 0.71, 0.01), with an e of 0.11 C/m² in size and a stiffness at zero field of 40.4 GPa. The static permittivity along that normal is 19.4.", "In a film that its substrate holds in the plane, the transverse coefficient e₃₁,f, which is the charge on its faces for a stretch in the plane, is up to 0.11 C/m² in size, with the film's normal along (x, y, z) = (0.67, 0.75, 0.00). With that normal, e₃₁,f is −0.11 C/m² for a stretch along (x, y, z) = (−0.56, 0.50, 0.66), against +0.08 for one across that. Of the −0.11, −0.59 comes from the electrons with the atoms held, and +0.48 from the atoms' shifts. The harvesting figure e₃₁,f²/ε is up to 0.1 GPa, with the normal along (x, y, z) = (0.67, 0.75, 0.00), where the film's relative permittivity is 17.7.", "In size, the largest longitudinal d is 1.9 pC/N, along (x, y, z) = (−0.85, 0.00, 0.52). The largest voltage coefficient g of a plate with electrodes on its faces, which is d over the free crystal's permittivity, both along its normal, is 10.6 mV m/N, along (x, y, z) = (−0.86, 0.00, 0.50). The largest shear coefficient of any cut is 2.7 pC/N in size, with the field along (x, y, z) = (−0.53, 0.46, 0.71), and the shear in a plane that contains the field. The hydrostatic coefficient, which is the polarisation that an equal pressure on all sides gives, is 0.5 pC/N in size.", "The electrons' and the atoms' parts largely cancel, so e and the figures that follow from it are rough.", "The remaining notes are on the crystal's structure and ground state.", "In r²SCAN+rVV10, a gap as narrow as this crystal's is often half the real one, or less."]}, "run_times": {"this_property": ["r²SCAN+rVV10 finite-difference Γ-point phonons with their ground state (8 atoms, 180 k-points): 3.2 min on 16 vCPUs (AMD EPYC).", "r²SCAN DFPT permittivity and Born charges with their ground state (8 atoms, 180 k-points, 891-point k-mesh for the density and further k-points of its own for the field's response): 3.6 min on 16 vCPUs (AMD EPYC).", "r²SCAN+rVV10 single point with Berry-phase polarisation, 9 runs (8 atoms, 384 k-points): 51 s to 1.8 min each on 16 vCPUs (AMD EPYC), summing to 10 min.", "Together these used 4.6 vCPU-hours."]}}